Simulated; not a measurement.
{"formula": "CsFeScTe3", "space_group": "P2_1/m", "property": "magnetic ordering temperature, exchange couplings and magnons", "method": {"name": "r²SCAN+rVV10 fit to collinear orders' energies, with a classical Monte Carlo", "program": "The DFT code and UppASD 6.0.2", "known_error": "On insulators in our tests, it came within a quarter of the measured ordering temperature for 8 of 17, and was mostly too high."}, "notes": ["These values belong to the calculated collinear order, which may well not be the real one, and another order would have others.", "The couplings are from the energies of collinear orders, with the relaxed crystal held. 12 runs were made, in cells of up to 24 atoms. The k-meshes have 24 to 48 points.", "The Curie–Weiss temperature is much rougher than an ordering temperature, and can have the wrong sign where couplings compete.", "A coupling's neighbours are the number of such pairs that an atom of its first site has, on average.", "With the same couplings, quantum spins S would have mean-field and Curie–Weiss temperatures (S + 1)/S times as large as these classical ones.", "For Cr, Mn, Fe and Ni, r²SCAN's couplings are about 1.2 to 2.2 times too strong (judging by Alaei et al., arXiv:2504.15764). Classical spins order too low, which partly hides that in the temperature.", "The values leave out spin–orbit coupling.", "The remaining notes are on the crystal's structure and ground state.", "r²SCAN's large moments can open a gap in a chalcogenide or pnictide of Fe, Co or Ni that is really a metal, as FeSe is, though a real gap may also be over twice as wide.", "r²SCAN+rVV10 can choose the wrong magnetic order, or give one to a crystal that really has none.", "r²SCAN puts the magnetic metals Cr, Fe and Co too low in energy beside many of their compounds, so this crystal's energy above the hull may be too high."], "caution": "Some of these results are doubtful; see the notes after them.", "structure": {"cell": {"a": 10.201, "b": 4.189, "c": 10.547, "beta": 113.76}, "sites": [["Cs", "2e", 0.2124, 0.25, 0.2385], ["Fe", "2e", 0.0658, 0.25, 0.5817], ["Sc", "2e", 0.6643, 0.25, 0.1404], ["Te", "2e", 0.1276, 0.25, 0.8494], ["Te", "2e", 0.5267, 0.25, 0.8432], ["Te", "2e", 0.7839, 0.25, 0.4536]], "relaxed_in": "r²SCAN+rVV10", "starting_structure": "a calculated one from the Open Quantum Materials Database"}, "values": {"neel_temperature_K": null, "mean_field_temperature_K": 603, "curie_weiss_temperature_K": 540, "model_keeps_the_order": true, "magnon_bandwidth_meV": 209, "mean_spins_with_what_they_induce_μB": {"Fe": 4.0}, "chief_couplings": [{"pair": "Fe–Fe", "distance_Å": 2.7, "neighbours": 2, "spins": "parallel", "J_meV": 101.2}, {"pair": "Fe–Fe", "distance_Å": 4.19, "neighbours": 2, "spins": "parallel", "J_meV": -27.3}, {"pair": "Fe–Fe", "distance_Å": 9.89, "neighbours": 2, "spins": "opposed", "J_meV": -4.1}]}, "ground_state": {"method": "r²SCAN+rVV10", "program": "dft", "energy_above_hull_meV_per_atom": 24, "magnetic_order": "antiferromagnetic", "kind_of_order_is_decided_in_this_method": false}, "notes_on_the_results": {"notes": ["They are fitted to E = −Σ J e·e over pairs of unit vectors, so a positive J favours parallel spins. There are 4 couplings, out to 9.9 Å, which take in those of longer bonds. Of the couplings, 1 is too small to tell from none, and taken as none. The fit has no separate term for one bond within that reach, at 6.51 Å, so its coupling is either missing or taken in by others. The fit misses the energies by 1.8 meV per spin, where those energies span 210 meV per spin.", "All of one atom's couplings add up to: Fe +156 meV. In such a sum each counts as positive where it favours this order. In the model, parallel spins lie 8.2 meV per spin above this order, with the structure held.", "This order isn't quite stable in the model, but cooling it in UppASD finds nothing that is lower by a thousandth of its energy.", "In a classical Monte Carlo (UppASD) it orders at 30 K, against 603 K in mean field. Its couplings of over a twentieth of the strongest join the spins only into chains. The Monte Carlo's figure then rests on what little holds the order together, and on the shape of the sample that was simulated, so it isn't given as a value. Whether and where the real crystal orders would also depend on quantum fluctuations and on the anisotropy, which is left out.", "The magnons are from linear spin-wave theory without anisotropy, and long waves travel at 6.9 km/s in the fastest direction. The long waves' speed in the slowest direction couldn't be settled. But the long waves depend too much on distant couplings for that to be given as a value.", "The remaining notes are on the crystal's structure and ground state.", "The ground state's band edges weren't searched for again with spin–orbit coupling, so its gap with that may be too wide."]}, "run_times": {"this_property": ["r²SCAN+rVV10 single point, 12 runs (spin-polarised): from 12 s (12 atoms, 48 k-points) to 39 s (24 atoms, 24 k-points) on 16 vCPUs, summing to 5.9 min.", "UppASD, classical Heisenberg Monte Carlo temperature scan with the model's ground state and spin waves (4 spins and 12 couplings per cell, supercells of some thousands of spins): 33 s on 16 vCPUs (AMD EPYC).", "Together these used 1.7 vCPU-hours."]}}